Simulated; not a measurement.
{"formula": "CoSO4", "space_group": "Pnma", "property": "altermagnetism and spin splitting", "method": {"name": "r²SCAN+U (U = 2.3 eV on Co)", "program": "dft", "known_error": "Its classing of a given order agreed with a second analysis for all 137 antiferromagnets in our tests, and r²SCAN overstated the largest splitting by 40% in the one metal that we set against photoemission (Yang et al., arXiv:2405.12575)."}, "notes": ["In the calculated order, spins are opposed in all of the Co–Co pairs at 3.35 Å and in none at 4.75 Å. The real crystal's pattern can be another.", "A mean splitting is over a k-mesh with points where symmetry allows no splitting, which in our tests made it typically 5% too low, and can hide most of a small one.", "The search can miss an order that alternates from cell to cell, which would be no altermagnet. In our tests on 166 altermagnets that such a search had put below all other sorts of order, a missed one cut that lead by over 25% in a quarter of them, and lay below the altermagnet in two.", "The remaining notes are on the crystal's structure and ground state.", "In our tests on oxides, the gap in r²SCAN with a U missed measured ones by 0.5 eV on average, and was about as often too wide as too narrow.", "r²SCAN+U can choose the wrong magnetic order, or give one to a crystal that really has none."], "structure": {"cell": {"a": 8.636, "b": 6.693, "c": 4.746}, "sites": [["Co", "4a", 0, 0, 0], ["S", "4c", 0.1792, 0.25, 0.4783], ["O", "4c", 0.1259, 0.25, 0.776], ["O", "4c", 0.3534, 0.25, 0.462], ["O", "8d", 0.126, 0.0665, 0.3409]], "relaxed_in": "r²SCAN+U (U = 2.3 eV on Co)", "starting_structure": "a measured one from the Crystallography Open Database"}, "values": {"is_altermagnet": true, "largest_spin_moment_within_a_sphere_μB": 2.61, "wave_type": "d", "mean_splitting_in_the_top_1_eV_of_filled_states_eV": 0.015, "mean_splitting_in_the_bottom_1_eV_of_empty_states_eV": 0.002, "largest_splitting_in_those_filled_states_eV": 0.167, "is_clearly_below_other_sorts_of_order": true, "best_other_order_less_best_altermagnet_meV_per_magnetic_atom": 1.2}, "measured": ["Measured: ordered moment 3.84 μB (β, for Co, 4.2 K, neutron diffraction).", "Measured: ordered moment 3.8 μB (β, for Co, 4.2 K)."], "ground_state": {"method": "r²SCAN+U", "program": "dft", "energy_above_hull_meV_per_atom": 0, "magnetic_order": "antiferromagnetic"}, "notes_on_the_results": {"notes": ["It is an altermagnet, of d-wave type. No translation or inversion takes one spin's atoms to the other's, but a twofold screw rotation does. So the two spins' bands are split, with a sign that changes across two surfaces through Γ. Of the orders that were searched, the best that isn't an altermagnet lies 1.2 meV per Co higher. That compares the best order of each sort on the structure and k-points of the search's rougher runs, and so leaves out what each gains by relaxing. Some planes of its magnetic atoms lie 4.3 Å apart, and with the spins reversed in every other period across those it would be no altermagnet. With no atom moved, that order lies 1.7 meV per Co higher. The energy that is given for the best other order counts that one too.", "The splittings leave out spin–orbit coupling, and are between each band and the same band of the other spin at its k-point. The largest splitting found in the top 1 eV of the filled states is 0.17 eV, between −0.59 and −0.42 eV from the valence top, at a point near k = (0.38, 0.3, 0.1). Bands are paired in order of energy, which understates a splitting where they cross. Here k is in the reciprocal axes of the conventional cell."]}, "run_times": {"this_property": ["r²SCAN+U single point (24 atoms, 36 k-points, spin-polarised): 32 s on 4 vCPUs (AMD EPYC).", "r²SCAN+U single point (48 atoms, 18 k-points, spin-polarised): 37 s on 16 vCPUs (AMD EPYC).", "Together these used 12 vCPU-minutes."]}}